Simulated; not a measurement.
{"formula": "FrPuF6", "space_group": "R-3", "property": "relaxed structure and formation energy", "method": {"name": "r²SCAN", "program": "dft", "known_error": "On compounds of Pa to Cm in our tests, with or without rVV10, it missed over 50 measured formation enthalpies by 0.07 to 0.08 eV per atom and 147 volumes by 2.2% on average."}, "notes": ["DFT took every step of the relaxation. No distortion of lower symmetry was looked for, except any that an order of spins or orbitals brings, so the crystal may be unstable against one.", "The values with spin–orbit coupling rest on a further run, with no atom moved and the spins started along c. All the others leave it out. With Pa to Cm we haven't tested the coupling's effect on the formation energy against measurement, and it can differ much between functionals and between programs.", "The hull is built from a list of measured and predicted phases of these elements, in the same method. Most of those were relaxed by a learned potential and then loosely by DFT, which in a few left the potential's cell as it was.", "The density takes Pu's mass number as 244.", "Our list of phases has no other structure of this formula, so none was compared.", "Nearly all the compounds of Fr from which the hull is built are copies of like elements' compounds, so a missing competing phase is likelier than usual.", "A partly filled 5f shell has several states in r²SCAN, and a calculation can end in one that is up to 0.1 eV per atom above the lowest, with another gap and another ranking of the magnetic orders.", "The moments on plutonium are the spins alone, without the orbital moment, which opposes the spin and is usually as large or larger. The real moments on plutonium, and their order, may be quite different, or they may vanish.", "Francium and plutonium have no stable isotopes, so this crystal is radioactive.", "r²SCAN can choose the wrong magnetic order, or give one to a crystal that really has none."], "caution": "Some of these results are doubtful; see the notes after them.", "structure": {"cell": {"a": 8.12, "c": 8.43}, "sites": [["Fr", "3a", 0, 0, 0], ["Pu", "3b", 0, 0, 0.5], ["F", "18f", 0.0451, 0.2227, 0.6459]], "relaxed_in": "r²SCAN", "before_relaxation": {"source": "a guess, made by putting other elements into another crystal's structure, with its cell estimated from like compounds, by learned potentials and a fit to DFT's volumes", "space_group": "R-3", "cell": {"a": 8.05, "c": 8.346}, "sites": [["Fr", "3a", 0, 0, 0], ["Pu", "3b", 0, 0, 0.5], ["F", "18f", 0.0511, 0.2268, 0.651]]}}, "values": {"formation_energy_eV_per_atom": -3.4, "energy_above_hull_meV_per_atom": 0, "band_gap_eV": 1.64, "gap_is_direct": true, "least_direct_gap_eV": 1.64, "density_g_per_cm3": 6.01, "volume_Å3_per_atom": 20.05, "magnetic_order": "ferromagnetic", "kind_of_order_is_decided_in_this_method": false, "net_moment_μB_per_formula_unit": 3.0, "formation_energy_with_spin_orbit_eV_per_atom": -3.448, "band_gap_with_spin_orbit_eV": 1.55, "dimensions_of_bonding": 3, "is_polar": false, "nearest_neighbours_Å": {"Pu–F": 2.06, "Fr–F": 3.17}, "neighbours": {"Fr": "12 F (6 at 3.17 and 6 at 3.41 Å) [FrF₁₂ cuboctahedron]", "Pu": "6 F at 2.06 Å [PuF₆ octahedron]", "F": "1 Pu at 2.06 Å and 2 Fr at 3.17 and 3.41 Å"}, "lowest_mixture_of_other_formulas": [{"formula": "Fr2PuF6", "space_group": "P-3m1", "share_of_atoms": 0.562, "formation_energy_eV_per_atom": -3.503, "structure_is_by_analogy": true}, {"formula": "PuF6", "space_group": "Pnma", "share_of_atoms": 0.438, "formation_energy_eV_per_atom": -2.986, "structure_is_from": "Alexandria"}], "energy_above_that_mixture_meV_per_atom": -123}, "notes_on_the_results": {"notes": ["The lowest orders that were compared lie within 1 meV per magnetic atom of each other, so in this method the crystal would order only below about 10 K, if at all, unless other pairs of spins couple more strongly.", "The formation energy is relative to bcc Fr (a calculated form, as the solid has never been made), distorted δ-Pu (not its usual form, antiferromagnetic in r²SCAN, unlike the real metal) and F₂ molecules.", "The relaxed crystal is itself among the listed phases, one built by analogy with a form of CsUF₆.", "The magnetic order is undecided, since the lowest states are too close to rank with confidence.", "The band gap is direct, at the zone-boundary point k = (0.5, 0.5, 0). Both edges of the gap belong to the majority spin. The conduction bands are as low at the zone-boundary point k = (0, 1, 0.5), to within 0.01 eV. r²SCAN puts the filled 5f levels of plutonium too high and the empty ones too low, so the real gap may be much wider than r²SCAN's, as it was by 1.5 to 2 eV in our tests of three dioxides. Here k is in the reciprocal axes of the conventional cell."]}, "run_times": {"relaxation_and_ground_state": ["r²SCAN single point, 9 runs: from 11 s (8 atoms, 81 k-points, light settings) to 5.5 min (8 atoms, 324 k-points, spin-polarised) on 4 vCPUs, summing to 18 min.", "r²SCAN single point, 9 runs (spin-polarised): from 14 s (8 atoms, 81 k-points) to 4.4 min (32 atoms, 81 k-points) on 16 vCPUs, summing to 8.8 min.", "r²SCAN relaxation (8 atoms, 81 k-points, spin-polarised, 6 steps): 25 s on 16 vCPUs (AMD EPYC).", "r²SCAN single point with band energies, 2 runs (8 atoms, 324 k-points, spin-polarised): 39 s (bands at 66 k-points) and 59 s (bands at 71 k-points) on 16 vCPUs (AMD EPYC).", "r²SCAN single point with band energies (8 atoms, 54 k-points, bands at 12 k-points, spin-polarised): 39 s on 4 vCPUs (AMD EPYC).", "r²SCAN+SOC single point with band energies (8 atoms, 54 k-points, bands at 12 k-points): 2.7 min on 4 vCPUs (Intel Xeon).", "Together these used 4.3 vCPU-hours."]}}